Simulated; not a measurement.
{"reaction": "[Cu(H₂O)₆]²⁺ + C₃H₄N₂ ⇌ [Cu(C₃H₄N₂)(H₂O)₄]²⁺ + 2 H₂O", "what": "Binding of C₃H₄N₂, to give Cu(II) with 1 × imidazole, at a net charge of +2", "ligand": {"name": "imidazole", "as_a_neutral_molecule": "C₃H₄N₂", "SMILES_without_its_movable_protons,_and_with_its_donors_numbered": "c1c[n-:1]c[n:2]1"}, "about": "An equilibrium in water at 25 °C and infinite dilution, of the sort that decides what wet etches, cleans and polishes dissolve and keep in solution. A complex here has one central atom, and is given in its lowest form found, with whatever number of bound waters that has. Ions and ligands are crossed to fill series, so many of these species would really precipitate, polymerise or react further, or form too slowly to be seen, and none of that is considered.", "series": ["Binding of C₃H₄N₂, to give M(II) with 1 × imidazole, at a net charge of +2", "Binding of L, with a charge of 0, to give Cu(II) with 1 × L, at a net charge of +2", "Binding of C₃H₄N₂, to give Cu(II) with n × imidazole, at a net charge of +2"], "method": {"solvent": "There are two models of the water, both inside a continuum. The fuller one gives each solute 12 explicit outer waters, beyond any that are bound to its centre. The other has no outer waters. The continuum has no hydrogen bonds, and hydrates small or highly charged ions too weakly, so without outer waters a reaction that neutralises charge is often too favourable by many powers of ten.", "structures": "The learned potential OrbMol-v2, with a cheap continuum and corrections from DFT, searched the number of bound waters, the donors, the protons' places, the shape and the conformation. The lowest forms were then relaxed in B3LYP-D4 by PySCF, in C-PCM water with SMD's radii, with def2-SVP on H to F, def2-TZVP on heavier atoms (less the main groups' f functions), and diffuse functions on N, chalcogens and halogens. They were ranked by their free energy in ωB97M-V, the main method, less 8 kJ/mol for each bound water, which is our estimate of its gain from outer waters. The lowest was given outer waters, as were any close second and any likely form with one or two more bound waters, which may last only among outer ones. The lowest of those was then taken, by that method and the potential's vibrations, or by DFT's own where those were in doubt. It's used in every method. The model with no outer waters uses the form from which that cluster was begun, which needn't be its own lowest. Except under its clusters, a species is described below as it is with no outer waters.", "outer_waters": "The learned potential searched about 250 arrangements of the outer waters on that form, and B3LYP-D4 relaxed the whole of the likeliest cluster in which the solute keeps its protons and ligands. Its vibrations are from one-sided differences of DFT's forces, less the potential's estimate of their anharmonic error. A solute X has the chemical potential of X(H₂O)₁₂, less that of (H₂O)₁₂ at a twelfth of the liquid's concentration. One minimum so stands for the liquid's many arrangements. Bound waters may come off as it relaxes, which leaves more than 12 outer ones, and those further ones are subtracted at water's own chemical potential. The solute's conformation isn't searched again among the waters, so it may keep an inner hydrogen bond that they would really open. A free ligand, or an ion with only water's ligands, usually has the mean of two or three independent searches. Any CCSD(T) value with outer waters is ωB97M-V's, plus what CCSD(T) changes in the reaction without them, in which each proton is for this counted as H₃O⁺ less H₂O. There is none if a species has another form among the waters.", "free_energies": "All methods share the terms for nuclear motion: a rigid rotor with B3LYP-D4's unscaled harmonic vibrations, from differences of its forces, with Grimme's free-rotor entropy for modes under about 100 cm⁻¹. Small imaginary wavenumbers, which waters' nearly free turns often give, count as real. The terms include the spin's multiplicity and the symmetry number, which for a complex and its clusters is that of its donors on the nearest ideal polyhedron, halved if it's chiral and its ligand isn't. A linear complex has the whole molecule's, if that is larger. Other forms, conformers and orbital degeneracy aren't counted. Solutes are at 1 mol/L, and water is the pure liquid.", "energies": "Final energies are single points by PySCF, in the def2-TZVPD basis with density fitting, in SMD's continuum of water at 25 °C, with SMD18's radii for Br and I and at least 2 Å for each metal. Elements past Kr have def2's scalar-relativistic core potentials, and there is no other relativity, no spin–orbit coupling and no counterpoise correction. The second continuum is C-PCM, with 1.2 times the van der Waals radii (1.32 Å for H, and at least 2.4 Å for metals) and no surface tensions. The values in a vacuum are on the same structures. There most ions with two or more negative charges don't bind their last electrons, which only the basis holds in. Open shells are unrestricted. Several fillings of the centre's open shell were tried where its levels lie close.", "water": "With outer waters, a water molecule's chemical potential is the step from (H₂O)₁₂ to (H₂O)₁₃, by the means of about 16 searches of each. Without them, it's that of one molecule in the continuum, at 55.34 mol/L.", "properties": "Charges, spins and Wiberg's bond orders are of ωB97M-V's orbitals in SMD, in intrinsic atomic orbitals that are built on the free atoms' Hartree–Fock orbitals. The frontier levels are that calculation's too, where the lowest empty one is often a diffuse state, and the dipole is about the centre of mass.", "tests": "Of 464 species that were searched again with twice the starts, 13 came out over 14 kJ/mol lower with outer waters, which is 2.5 powers of ten in a constant, and 13 as much higher. The largest fall was 25 kJ/mol. Of 925 searches of outer waters on ions that had several, 1 ended over 25 kJ/mol above their middle one, or the lower of two. Such a stray is left out, but wouldn't be noticed in a complex with a ligand, which nearly always has only one. In 189 reactions with no outer waters, ωB97M-V/def2-QZVPPD was 2.9 kJ/mol from the main method on average (4.2% of their free energies' mean size). In 189 reactions with no outer waters, ωB97M-V by Psi4 was 0.9 kJ/mol from the main method on average (1.3% of their free energies' mean size).", "runs": "The runs below include those on rival forms, whose warnings needn't apply to the forms that are used."}, "results": [{"model": "with 12 outer waters", "equation": "[Cu(H₂O)₆]²⁺ + C₃H₄N₂ ⇌ [Cu(C₃H₄N₂)(H₂O)₄]²⁺ + 2 H₂O", "known_error": "Against 553 binding constants that were measured, or follow from measured constants, ωB97M-V's values with 12 outer waters were 2.5 powers of ten off on average (50% of their mean size), with a mean error of +1.8. The other methods' average misses were: PBE0-D3(BJ) 3.3, r²SCAN-D4 2.9, CCSD(T) 2.5 (on 131). Between like-charged cases that differ only in the ion or the ligand, the 2741 changes were off by 67% of their measured mean size, and 92% of the 1754 of a power of ten or more had the right sign. Within one oxidation state, the 2708 changes were off by 67% of their measured mean size, and 92% of the 1736 of a power of ten or more had the right sign. The check of ωB97M-V, whose marks were 2 powers of ten, 50% and 85%, was missed. For the 270 with a ligand that we class, like this one, as binding by one donor, the mean error was +0.3, with a standard deviation of 1.9. For the 78 with this case's charges, the mean error was +2.4, with a standard deviation of 1.8. For the 59 with this ion, the mean error was +2.8, with a standard deviation of 2.0. For the 24 with this ligand, the mean error was +1.0, with a standard deviation of 1.2.", "scatter": "Independent searches of one solute's outer waters scatter by about 6 kJ/mol, which here is a standard deviation of about 1.3 in the value.", "log₁₀ K of binding": {"ωB97M-V": 5.6, "PBE0-D3(BJ)": 7.6, "r²SCAN-D4": 6.2}, "agreement": "The 3 methods agree in sign, and span 2.0, or 36% of ωB97M-V's value. They share the structures and the model of the water, whose errors aren't in that spread."}, {"model": "with no outer waters", "equation": "[Cu(H₂O)₆]²⁺ + C₃H₄N₂ ⇌ [Cu(C₃H₄N₂)(H₂O)₄]²⁺ + 2 H₂O", "known_error": "Against 553 binding constants that were measured, or follow from measured constants, ωB97M-V's values with no outer waters were 9.3 powers of ten off on average (185% of their mean size), with a mean error of +9.3. The other methods' average misses were: PBE0-D3(BJ) 10.0, r²SCAN-D4 10.1, LC-ωPBE-D3(BJ) 10.4, CCSD(T) 9.1 (on 188). Between like-charged cases that differ only in the ion or the ligand, the 2741 changes were off by 121% of their measured mean size, and 93% of the 1754 of a power of ten or more had the right sign. Within one oxidation state, the 2708 changes were off by 120% of their measured mean size, and 93% of the 1736 of a power of ten or more had the right sign. The check of ωB97M-V, whose marks were 2 powers of ten, 50% and 85%, was missed. For the 270 with a ligand that we class, like this one, as binding by one donor, the mean error was +6.9, with a standard deviation of 5.1. For the 78 with this case's charges, the mean error was +4.3, with a standard deviation of 3.5. For the 59 with this ion, the mean error was +9.6, with a standard deviation of 5.4. For the 24 with this ligand, the mean error was +1.2, with a standard deviation of 1.1.", "log₁₀ K of binding": {"ωB97M-V": 5.6, "PBE0-D3(BJ)": 6.9, "r²SCAN-D4": 6.1, "LC-ωPBE-D3(BJ)": 8.5}, "agreement": "The 4 methods agree in sign, and span 2.9, or 52% of ωB97M-V's value. They share the structures and the model of the water, whose errors aren't in that spread.", "in_another_continuum": {"ωB97M-V in C-PCM": 6.6}}], "free_energy's_parts_kJ_per_mol": {"ωB97M-V energy in a vacuum": -77.1, "ωB97M-V SMD solvation": 57.8, "B3LYP-D4 nuclear motion, with spin and symmetry": -12.9, "total with no outer waters": -32.2, "ωB97M-V change to the model with outer waters": 0.5, "total with 12 outer waters": -31.7}, "species": [{"species": "[Cu(H₂O)₆]²⁺", "spin": "doublet", "spins_tried": ["doublet"], "ωB97M-V_⟨S²⟩": 0.751, "coordination_number": 6, "shape": "octahedral", "bonds_to_the_centre": [{"donor": "H₂O", "B3LYP-D4_lengths_Å": [2.022, 2.025, 2.027, 2.028, 2.302, 2.309], "ωB97M-V_bond_orders": [0.18, 0.18, 0.18, 0.18, 0.07, 0.07]}], "ωB97M-V_charges_e": {"Cu": 1.49, "H₂O, on average": 0.09}, "ωB97M-V_spin_on_the_centre": 0.81, "most_positive_proton": {"on": "O", "ωB97M-V_charge_e": 0.442, "B3LYP-D4_bond_length_Å": 0.973}, "ωB97M-V_levels_eV": {"highest filled": -11.1, "lowest empty": -1.126}, "ωB97M-V_dipole_D": 3.8, "ωB97M-V_SMD_solvation_energy_kJ_per_mol": -919.8, "B3LYP-D4_zero_point_energy_kJ_per_mol": 385.2, "B3LYP-D4_symmetric_stretch_of_the_bonds_to_the_centre_cm⁻¹": 373, "symmetry_number": 24, "searched": {"relaxations by the learned potential": 264, "constitutions ranked by DFT": 8, "forms that DFT began to relax": 6}, "other_forms": [{"form": "[Cu(H₂O)₅]²⁺", "spin": "doublet", "shape": "square pyramidal", "donors": {"H₂O": 5}, "free_energy_above_it_with_no_outer_waters_kJ_per_mol": {"ωB97M-V": 5.5, "PBE0-D3(BJ)": 2.9, "r²SCAN-D4": 5.8, "LC-ωPBE-D3(BJ)": -0.2}}, {"form": "[Cu(H₂O)₄]²⁺", "spin": "doublet", "shape": "square planar", "donors": {"H₂O": 4}, "free_energy_above_it_with_no_outer_waters_kJ_per_mol": {"ωB97M-V": 33.1, "PBE0-D3(BJ)": 29.0, "r²SCAN-D4": 35.6, "LC-ωPBE-D3(BJ)": 23.6}}], "its_clusters_with_outer_waters": [{"hydrogen_bonds_given_to_the_outer_waters": 12, "hydrogen_bonds_taken_from_them": 5, "ωB97M-V_charge_on_them_e": 0.58, "B3LYP-D4_bonds_to_the_centre_Å": {"H₂O": [2.018, 2.023, 2.03, 2.035, 2.403, 2.435]}, "ωB97M-V_chemical_potential_less_that_with_no_outer_waters_kJ_per_mol": -25.5}, {"hydrogen_bonds_given_to_the_outer_waters": 12, "hydrogen_bonds_taken_from_them": 4, "ωB97M-V_charge_on_them_e": 0.6, "B3LYP-D4_bonds_to_the_centre_Å": {"H₂O": [1.963, 1.994, 2.066, 2.082, 2.33, 2.508]}, "ωB97M-V_chemical_potential_less_that_with_no_outer_waters_kJ_per_mol": -27.8}, {"hydrogen_bonds_given_to_the_outer_waters": 12, "hydrogen_bonds_taken_from_them": 4, "ωB97M-V_charge_on_them_e": 0.62, "B3LYP-D4_bonds_to_the_centre_Å": {"H₂O": [2.004, 2.019, 2.022, 2.033, 2.425, 2.428]}, "ωB97M-V_chemical_potential_less_that_with_no_outer_waters_kJ_per_mol": -25.9}]}, {"species": "C₃H₄N₂", "spin": "singlet", "the_ligands'_movable_protons_are_on": {"ring N": 1}, "most_positive_proton": {"on": "N", "ωB97M-V_charge_e": 0.364, "B3LYP-D4_bond_length_Å": 1.018}, "ωB97M-V_most_negative_donor's_charge_e": -0.49, "ωB97M-V_levels_eV": {"highest filled": -8.855, "lowest empty": 1.302}, "ωB97M-V_dipole_D": 5.42, "ωB97M-V_SMD_solvation_energy_kJ_per_mol": -39.2, "B3LYP-D4_zero_point_energy_kJ_per_mol": 186.9, "symmetry_number": 1, "searched": {"relaxations by the learned potential": 132, "constitutions ranked by DFT": 1, "forms that DFT began to relax": 1}, "its_clusters_with_outer_waters": [{"hydrogen_bonds_given_to_the_outer_waters": 1, "hydrogen_bonds_taken_from_them": 1, "ωB97M-V_charge_on_them_e": -0.06, "ωB97M-V_chemical_potential_less_that_with_no_outer_waters_kJ_per_mol": 12.3}, {"hydrogen_bonds_given_to_the_outer_waters": 1, "hydrogen_bonds_taken_from_them": 2, "ωB97M-V_charge_on_them_e": -0.07, "ωB97M-V_chemical_potential_less_that_with_no_outer_waters_kJ_per_mol": 14.3}, {"hydrogen_bonds_given_to_the_outer_waters": 1, "hydrogen_bonds_taken_from_them": 2, "ωB97M-V_charge_on_them_e": -0.08, "ωB97M-V_chemical_potential_less_that_with_no_outer_waters_kJ_per_mol": 11.4}]}, {"species": "[Cu(C₃H₄N₂)(H₂O)₄]²⁺", "spin": "doublet", "spins_tried": ["doublet"], "ωB97M-V_⟨S²⟩": 0.752, "coordination_number": 5, "shape": "square pyramidal", "opposite_each_other": ["H₂O and H₂O", "H₂O and ring N of C₃H₄N₂"], "bonds_to_the_centre": [{"donor": "ring N of C₃H₄N₂", "B3LYP-D4_lengths_Å": [1.955], "ωB97M-V_bond_orders": [0.29]}, {"donor": "H₂O", "B3LYP-D4_lengths_Å": [2.023, 2.034, 2.035, 2.239], "ωB97M-V_bond_orders": [0.17, 0.17, 0.17, 0.07]}], "ωB97M-V_charges_e": {"Cu": 1.45, "C₃H₄N₂": 0.19, "H₂O, on average": 0.09}, "ωB97M-V_spin_on_the_centre": 0.76, "the_ligands'_movable_protons_are_on": {"ring N": 1}, "most_positive_proton": {"on": "O", "ωB97M-V_charge_e": 0.444, "B3LYP-D4_bond_length_Å": 0.973}, "ωB97M-V_levels_eV": {"highest filled": -9.497, "lowest empty": -1.083}, "ωB97M-V_dipole_D": 8.21, "ωB97M-V_SMD_solvation_energy_kJ_per_mol": -839.6, "B3LYP-D4_zero_point_energy_kJ_per_mol": 452.0, "symmetry_number": 1, "searched": {"relaxations by the learned potential": 528, "constitutions ranked by DFT": 24, "forms that DFT began to relax": 9}, "other_forms": [{"form": "[Cu(C₃H₄N₂)(H₂O)₅]²⁺", "spin": "doublet", "shape": "octahedral", "donors": {"ring N of C₃H₄N₂": 1, "H₂O": 5}, "the_ligands'_movable_protons_are_on": {"ring N": 1}, "free_energy_above_it_with_no_outer_waters_kJ_per_mol": {"ωB97M-V": -1.1, "PBE0-D3(BJ)": 2.5, "r²SCAN-D4": -0.7, "LC-ωPBE-D3(BJ)": 5.8}}], "B3LYP-D4_harmonic_wavenumbers_cm⁻¹": "12i 20 54 67 77 91 110 118 149 159 175 193 210 216 231 239 316 318 378 386 445 486 489 530 621 646 662 669 677 688 759 865 893 931 966 1075 1100 1138 1207 1282 1374 1459 1542 1573 1573 1577 1581 1583 3274 3292 3296 3592 3730 3732 3734 3756 3799 3807 3810 3833", "B3LYP-D4_atoms_Å": "Cu 0.000 0.000 0.000; C 0.544 4.010 -0.835; C 0.972 2.708 -0.777; N -0.061 1.934 -0.279; C -1.090 2.742 -0.041; N -0.751 4.002 -0.368; H 1.038 4.921 -1.161; H 1.932 2.280 -1.053; H -2.059 2.449 0.353; O 0.889 0.257 1.813; O -0.304 -0.324 -1.985; O 0.419 -1.968 0.209; O -2.095 -0.274 0.741; H -1.362 4.813 -0.282; H 0.797 -0.507 2.408; H 0.564 1.025 2.312; H -0.756 -1.160 -2.192; H -0.822 0.374 -2.421; H -0.379 -2.517 0.307; H 0.905 -2.351 -0.541; H -2.681 -0.735 0.120; H -2.173 -0.770 1.573", "forms_compared_with_outer_waters": {"about": "Each is from its own search, and as DFT left it. Their free energies are by ωB97M-V and the learned potential's vibrations, and are unsure by about 10 kJ/mol. ", "forms": [{"form": "[Cu(C₃H₄N₂)(H₂O)₄]²⁺", "spin": "doublet", "shape": "square pyramidal", "donors": {"ring N of C₃H₄N₂": 1, "H₂O": 4}, "the_ligands'_movable_protons_are_on": {"ring N": 1}, "free_energy_kJ_per_mol": 0}, {"form": "[Cu(C₃H₄N₂)(H₂O)₅]²⁺", "spin": "doublet", "shape": "octahedral", "donors": {"ring N of C₃H₄N₂": 1, "H₂O": 5}, "the_ligands'_movable_protons_are_on": {"ring N": 1}, "free_energy_kJ_per_mol": 2}]}, "its_clusters_with_outer_waters": [{"hydrogen_bonds_given_to_the_outer_waters": 9, "hydrogen_bonds_taken_from_them": 2, "ωB97M-V_charge_on_them_e": 0.58, "B3LYP-D4_bonds_to_the_centre_Å": {"ring N of C₃H₄N₂": [1.974], "H₂O": [2.018, 2.025, 2.027, 2.316]}, "ωB97M-V_chemical_potential_less_that_with_no_outer_waters_kJ_per_mol": -31.3}], "the_first_cluster's_B3LYP-D4_atoms_Å": "Cu 0.000 0.000 0.000; C 0.213 3.285 -2.545; C 0.428 1.961 -2.253; N -0.028 1.717 -0.972; C -0.506 2.867 -0.502; N -0.376 3.832 -1.428; H 0.426 3.872 -3.434; H 0.871 1.181 -2.866; H -0.941 3.023 0.482; O 1.057 0.832 1.505; O -0.473 -0.964 -1.717; O 0.184 -1.807 0.900; O -2.074 0.316 0.981; H -0.669 4.820 -1.313; H 1.505 0.218 2.153; H 0.534 1.444 2.084; H -0.770 -1.892 -1.553; H -1.204 -0.518 -2.215; H -0.378 -1.772 1.729; H -0.241 -2.512 0.341; H -2.796 -0.001 0.387; H -2.027 -0.327 1.729; O -0.303 2.285 3.357; H -1.219 2.510 3.044; H 0.089 3.112 3.675; O -0.168 -0.044 4.817; H -0.343 0.059 5.765; H -0.253 0.857 4.420; O -2.533 0.301 -2.955; H -2.346 1.253 -2.997; H -2.755 0.042 -3.864; O -3.641 -3.174 0.120; H -3.826 -2.249 -0.157; H -3.640 -3.171 1.102; O -1.149 -3.398 -0.785; H -2.093 -3.416 -0.455; H -0.931 -4.287 -1.101; O -3.985 -0.546 -0.767; H -3.583 -0.247 -1.616; H -4.858 -0.127 -0.724; O -2.748 2.609 2.266; H -3.483 2.419 2.868; H -2.602 1.770 1.756; O -1.146 6.547 -1.185; H -2.080 6.674 -0.951; H -0.657 7.035 -0.503; O -1.482 -1.489 2.920; H -2.172 -2.156 3.130; H -1.132 -1.086 3.748; O 2.223 -0.596 3.452; H 1.455 -0.571 4.062; H 2.305 -1.526 3.141; O -3.530 -3.322 2.960; H -3.349 -4.233 3.246; H -4.344 -3.073 3.425; O 2.410 -3.006 2.097; H 2.095 -3.823 2.514; H 1.643 -2.673 1.580"}], "run_times": ["a search by a learned potential (OrbMol-v2, with a cheap continuum), with single points by B3LYP-D4 in C-PCM water in PySCF, 4 runs (3 to 25 atoms): 18 to 647 s each on 8 vCPUs (AMD EPYC).", "relaxation of the likeliest forms by B3LYP-D4 in C-PCM water, in PySCF (19 atoms): 597 s on 8 vCPUs (AMD EPYC).", "a search by a learned potential (OrbMol-v2, with a cheap continuum), with single points and forces by B3LYP-D4 in C-PCM water in PySCF, 3 runs (19 to 25 atoms): 230 to 611 s each on 8 vCPUs (AMD EPYC, Intel Xeon).", "relaxation of the likeliest forms by B3LYP-D4 in C-PCM water, in PySCF, 2 runs (3 to 9 atoms): 17 to 33 s each on 4 vCPUs (AMD EPYC).", "vibrations by B3LYP-D4 in C-PCM water, in PySCF, 2 runs (3 to 9 atoms): 5 to 77 s each on 4 vCPUs (AMD EPYC).", "def2-TZVPD single points in PySCF, in four functionals in SMD water, and in ωB97M-V also in C-PCM and a vacuum, 10 runs (3 to 25 atoms): 11 to 1,258 s each on 4 vCPUs (AMD EPYC, Intel Xeon).", "vibrations by B3LYP-D4 in C-PCM water, in PySCF, 5 runs (13 to 25 atoms): 98 to 1,110 s each on 16 vCPUs (AMD EPYC, Intel Xeon).", "a search of outer waters by a learned potential (OrbMol-v2, with a cheap continuum), 8 runs (45 to 61 atoms): 689 to 1,710 s each on 32 vCPUs (AMD EPYC, Intel Xeon).", "relaxation with outer waters by B3LYP-D4 in C-PCM water, in PySCF, 6 runs (45 to 55 atoms): 362 to 1,263 s each on 16 vCPUs (AMD EPYC, Intel Xeon).", "vibrations with outer waters by B3LYP-D4 in C-PCM water, in PySCF, 16 runs (45 to 58 atoms): 1,220 to 2,357 s each on 32 vCPUs (AMD EPYC, Intel Xeon).", "def2-TZVPD single points in PySCF, in three functionals in SMD water, 6 runs (45 to 55 atoms): 519 to 1,498 s each on 16 vCPUs (AMD EPYC, Intel Xeon).", "relaxation of the likeliest forms by B3LYP-D4 in C-PCM water, in PySCF (25 atoms): 784 s on 16 vCPUs (AMD EPYC).", "relaxation with outer waters by B3LYP-D4 in C-PCM water, in PySCF, 2 runs (58 to 61 atoms): 1,223 to 1,484 s each on 32 vCPUs (AMD EPYC).", "def2-TZVPD single points in PySCF, in three functionals in SMD water, 2 runs (58 to 61 atoms): 1,149 to 1,223 s each on 32 vCPUs (AMD EPYC)."]}